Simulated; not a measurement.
{"formula": "C15H12ClF2N3O3", "space_group": "P-1", "property": "refractive index and optical absorption", "method": {"name": "r²SCAN+rVV10 by independent particles, moved to HSE06's gap, without excitons, local fields, phonons or spin–orbit coupling", "program": "dft", "known_error": "In our tests on three crystals of molecules or rare-gas atoms the refractive index was 6 to 9% too high, partly because their relaxed cells are denser than the measured ones."}, "notes": ["Local fields, which are strong in a molecule or a molecular ion, would lower the index most along its bonds, and can halve the birefringence, though they hardly changed a carbonate's.", "The onsets rest on HSE06's gap, which is too narrow in such crystals, and leave out excitons, which lower a real edge and so take back much of that error, or reverse it. In our two tests, that gap lay 0.3 and 0.4 eV above the measured edge of absorption.", "Coordinates of k are in the reciprocal axes of the conventional cell."], "caution": "The crystal's structure or ground state is in some doubt; see the notes after the results.", "structure": {"cell": {"a": 8.503, "b": 9.258, "c": 9.911, "alpha": 115.69, "beta": 101.83, "gamma": 97.21}, "sites": [["C", "2i", 0.0259, 0.2781, 0.0028], ["C", "2i", 0.0994, 0.9689, 0.245], ["C", "2i", 0.1046, 0.2521, 0.7687], ["C", "2i", 0.1758, 0.5068, 0.2603], ["C", "2i", 0.2046, 0.4234, 0.8616], ["C", "2i", 0.2305, 0.503, 0.0261], ["C", "2i", 0.2384, 0.455, 0.6263], ["C", "2i", 0.2875, 0.5079, 0.8002], ["C", "2i", 0.3453, 0.0535, 0.8763], ["C", "2i", 0.3427, 0.913, 0.5638], ["C", "2i", 0.3533, 0.1264, 0.0356], ["C", "2i", 0.4147, 0.6537, 0.9027], ["C", "2i", 0.4285, 0.7199, 0.0662], ["C", "2i", 0.4527, 0.1276, 0.8249], ["C", "2i", 0.4712, 0.2671, 0.1449], ["H", "2i", 0.0584, 0.0461, 0.1939], ["H", "2i", 0.0937, 0.0194, 0.3646], ["H", "2i", 0.0968, 0.4286, 0.2877], ["H", "2i", 0.1516, 0.6293, 0.3046], ["H", "2i", 0.2255, 0.9613, 0.241], ["H", "2i", 0.2146, 0.9228, 0.5555], ["H", "2i", 0.2534, 0.9394, 0.7954], ["H", "2i", 0.2639, 0.0667, 0.0706], ["H", "2i", 0.3059, 0.5199, 0.3127], ["H", "2i", 0.3656, 0.8177, 0.5967], ["H", "2i", 0.3684, 0.8844, 0.4531], ["H", "2i", 0.4733, 0.3191, 0.2661], ["O", "2i", 0.0551, 0.7849, 0.9394], ["O", "2i", 0.1072, 0.1598, 0.6372], ["O", "2i", 0.4557, 0.0677, 0.6758], ["N", "2i", 0.0094, 0.1976, 0.8437], ["N", "2i", 0.1401, 0.4287, 0.0904], ["N", "2i", 0.3331, 0.6475, 0.1235], ["Cl", "2i", 0.3651, 0.3302, 0.5282], ["F", "2i", 0.0789, 0.3763, 0.5524], ["F", "2i", 0.256, 0.5904, 0.6047]], "relaxed_in": "r²SCAN+rVV10", "starting_structure": "a measured one from the Crystallography Open Database"}, "values": {"refractive_index_at_long_wavelengths": 1.87, "electronic_permittivity": 3.5, "refractive_index_at_589_nm": 2.0, "refractive_index_at_589_nm_by_polarisation": {"at 41° from a": 1.57, "at 26° from c": 2.09, "at 46° from b": 2.26}, "birefringence_at_long_wavelengths": 0.543, "birefringence_at_589_nm": 0.691, "abbe_number": null, "onset_of_direct_absorption_at_1_per_μm_eV": 2.45, "onset_above_band_gap_eV": 0.03, "onset_of_direct_absorption_at_10_per_μm_eV": 3.04, "direct_absorption_at_589_nm_per_μm": 0, "efficiency_of_an_ideal_solar_cell_0.5_μm_thick_by_direct_absorption_percent": 11.3}, "ground_state": {"method": "r²SCAN+rVV10", "program": "dft", "energy_above_hull_meV_per_atom": 287, "magnetic_order": "none"}, "notes_on_the_results": {"notes": ["Every transition is moved up by 0.69 eV, which makes the least direct gap 2.45 eV, as in HSE06. The band gap in HSE06 is 2.42 eV, and without phonons nothing is absorbed between the two.", "The transition across r²SCAN+rVV10's least direct gap, at the zone-boundary point k = (0.5, 0.5, −0.5), is weak: its Kane energy 2|p|²/m is 0.10 eV, as a mean over polarisations. The first transition at that point whose mean Kane energy is 1 eV or more lies 1.14 eV higher.", "Some polarisation reaches 1 per μm at 2.45 eV, and each has done so by 4.03 eV. But they don't all reach it at once until 4.35 eV.", "Up to 9 eV, the mean ε₂, smoothed by 0.1 eV, has 7 peaks, of which the lowest in energy and the most prominent are 0.63 at 2.6 eV, 4.2 at 3.7 eV, 2.9 at 5.1 eV and 2.1 at 6.7 eV.", "The mean index doesn't rise from 656 nm to 486, where it is 1.96 and 1.89, so it has no Abbe number.", "Sunlight (AM1.5G) offers 7.2 mA/cm² above the band gap of 2.42 eV, of which a film 500 nm thick on a mirror, with no reflection at its front, absorbs 5.8. With only the radiative loss of a perfect absorber with that gap, a film's efficiency would be 11.3%.", "The remaining notes are on the crystal's structure and ground state.", "In our tests on crystals of molecules, so narrow a gap in r²SCAN+rVV10 was typically 25 to 40% narrower than HSE06's, which may itself be too narrow."]}, "run_times": {"this_property": ["HSE06 single point with band energies (72 atoms, 18 k-points, bands at 6 k-points): 93 s on 32 vCPUs (Intel Xeon).", "r²SCAN+rVV10 single point with independent-particle optics (72 atoms, 36 k-points, 293 bands, k·p interpolation between the k-points): 96 s on 16 vCPUs (Intel Xeon).", "r²SCAN+rVV10 single point with independent-particle optics (72 atoms, 36 k-points, 1 k-point for the optics, 92 empty bands): 48 s on 16 vCPUs (Intel Xeon).", "Together these used 88 vCPU-minutes."]}}